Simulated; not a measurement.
{"series": "the dangling bond left at site 192 in a stack of amorphous HfO₂ on monolayer MoS₂, and in stacks of the same bonding, by the sheet's metal", "what_changes": "the sheet's metal", "about": "These values are gathered from the members' own records, and the series may have further members that aren't given here. A pair of members is compared in the methods that have both. The methods disagree on it if two put it in opposite orders, each by more than any stated margin, and it's otherwise too close to tell if one is within that margin. Signs are counted likewise. A percentage is null where the mean size is within the margin. Agreement between methods doesn't show that they're right.", "quantities": [{"quantity": "the level 0/−1, in eV over the valence edge that each member names", "methods_and_checks": ["Plane-wave PAW DFT, with waves that fade out about a cutoff of 510 eV and end at 561, the one k-point (¼, ¼, ¼) and 0.01 eV of Gaussian smearing. The meta-GGA r²SCAN and the screened hybrid HSE06 each relaxed all the atoms, at a fixed lattice. In this stack r²SCAN has rVV10 and HSE06 has D3(BJ), and the others have no dispersion. In the model that corrects for periodic images, the sheet has its bulk crystal's permittivities over one layer's spacing, and a further 0.6 Å of vacuum, with smoothed edges, parts it from the insulator on each side. That width was fitted to the far atoms' potentials in 58 charged states of such stacks with glasses, and in five with h-BN. Each cell is a periodic stack of 200 to 350 atoms or so, and a charge's images are corrected for in a model of layered dielectrics. Each charge has the lowest form that a search found near that site with the charge kept at the defect. Where a level lies outside the stack's gap, one of its charges is only metastable, and may lie several eV over a form that gives its carrier to the bands. A layer's band edges are calculated apart, in the same functional on a k-mesh, and lined up by the potential at its inner atoms. They are the bulk material's, and lack a thin layer's confinement, though a monolayer's are those of the lone sheet. A crystal's have r²SCAN's shift from spin–orbit coupling, which nothing else has, and a glass's lie in the tails of its bands. Against 10 measured levels of dangling bonds at Si and SiC under SiO₂, HSE06 was 0.58 eV off on average (28% of the gap). That failed our check, as it did no better between like cases than predicting no change. On Si its +1/0 levels were on average 0.31 eV too low (28%), and its 0/−1 levels 0.13 eV too high (12%). On SiC those of a C adatom over a second-layer C, which may not be the measured centre, were 2.01 eV too high (62%). Against 46 measured levels of main-group defects in bulk crystals, placed in the middle of such stacks' channels, HSE06 gave a value for 43, and was 0.13 eV off on average (7% of the gap). That missed our marks, but beat predicting no change between like cases. Against 24 measured levels of transition metals placed likewise, HSE06 was 0.18 eV off on average (13% of the gap). That passed our check. Against 9 measured levels in insulators, which are less surely assigned, HSE06 gave a value for 7, and was 0.54 eV off on average (8% of the insulator's calculated gap), mostly too low. That missed our marks, but beat predicting no change between like cases. Against 36 measured valence offsets at insulators, HSE06 was 0.73 eV off on average (36% of their size), mostly too low. That missed our marks, but beat predicting no change between like cases. HSE06's isotropic hyperfine couplings were a median of 22% from 9 measured ones. That missed our marks, but beat predicting no change between like cases."], "members": [{"member": "Mo: a dangling bond on O, backed by two Hf, 1.2 Å into the amorphous HfO₂ from interface 1, monolayer MoS₂ under amorphous HfO₂ (at H192), from the valence edge of monolayer MoS₂", "HSE06": 0.43, "HISS": 0.61, "TASK": 0.15, "r²SCAN": 0.14}, {"member": "W: a dangling bond on O, backed by two Hf, 1.2 Å into the amorphous HfO₂ from interface 1, monolayer WS₂ under amorphous HfO₂ (at H192), from the valence edge of monolayer WS₂", "HSE06": 0.0, "HISS": 0.15, "TASK": -0.21, "r²SCAN": -0.22}], "agreement": {"margin": 0.05, "HISS against HSE06": {"on_each_member's_sign": {"agree": 1, "disagree": 0, "too_close_to_tell": 1}, "on_each_pair's_order": {"agree": 1, "disagree": 0}, "mean_difference": 0.165, "mean_absolute_difference_as_percent_of_the_mean_size": 76.7, "mean_absolute_difference_in_changes_between_members_as_percent_of_their_mean_size": 7.0}, "TASK against HSE06": {"on_each_member's_sign": {"agree": 1, "disagree": 0, "too_close_to_tell": 1}, "on_each_pair's_order": {"agree": 1, "disagree": 0}, "mean_difference": -0.245, "mean_absolute_difference_as_percent_of_the_mean_size": 114.0, "mean_absolute_difference_in_changes_between_members_as_percent_of_their_mean_size": 16.3}, "r²SCAN against HSE06": {"on_each_member's_sign": {"agree": 1, "disagree": 0, "too_close_to_tell": 1}, "on_each_pair's_order": {"agree": 1, "disagree": 0}, "mean_difference": -0.255, "mean_absolute_difference_as_percent_of_the_mean_size": 118.6, "mean_absolute_difference_in_changes_between_members_as_percent_of_their_mean_size": 16.3}}}, {"quantity": "the formation energy of charge 0, in eV, from the site with its H, with atoms exchanged with their elements", "methods_and_checks": ["Plane-wave PAW DFT, with waves that fade out about a cutoff of 510 eV and end at 561, the one k-point (¼, ¼, ¼) and 0.01 eV of Gaussian smearing. The meta-GGA r²SCAN and the screened hybrid HSE06 each relaxed all the atoms, at a fixed lattice. In this stack r²SCAN has rVV10 and HSE06 has D3(BJ), and the others have no dispersion. In the model that corrects for periodic images, the sheet has its bulk crystal's permittivities over one layer's spacing, and a further 0.6 Å of vacuum, with smoothed edges, parts it from the insulator on each side. That width was fitted to the far atoms' potentials in 58 charged states of such stacks with glasses, and in five with h-BN. Each cell is a periodic stack of 200 to 350 atoms or so, and a charge's images are corrected for in a model of layered dielectrics. Each charge has the lowest form that a search found near that site with the charge kept at the defect. Where a level lies outside the stack's gap, one of its charges is only metastable, and may lie several eV over a form that gives its carrier to the bands. A layer's band edges are calculated apart, in the same functional on a k-mesh, and lined up by the potential at its inner atoms. They are the bulk material's, and lack a thin layer's confinement, though a monolayer's are those of the lone sheet. A crystal's have r²SCAN's shift from spin–orbit coupling, which nothing else has, and a glass's lie in the tails of its bands. Against 10 measured levels of dangling bonds at Si and SiC under SiO₂, HSE06 was 0.58 eV off on average (28% of the gap). That failed our check, as it did no better between like cases than predicting no change. On Si its +1/0 levels were on average 0.31 eV too low (28%), and its 0/−1 levels 0.13 eV too high (12%). On SiC those of a C adatom over a second-layer C, which may not be the measured centre, were 2.01 eV too high (62%). Against 46 measured levels of main-group defects in bulk crystals, placed in the middle of such stacks' channels, HSE06 gave a value for 43, and was 0.13 eV off on average (7% of the gap). That missed our marks, but beat predicting no change between like cases. Against 24 measured levels of transition metals placed likewise, HSE06 was 0.18 eV off on average (13% of the gap). That passed our check. Against 9 measured levels in insulators, which are less surely assigned, HSE06 gave a value for 7, and was 0.54 eV off on average (8% of the insulator's calculated gap), mostly too low. That missed our marks, but beat predicting no change between like cases. Against 36 measured valence offsets at insulators, HSE06 was 0.73 eV off on average (36% of their size), mostly too low. That missed our marks, but beat predicting no change between like cases. HSE06's isotropic hyperfine couplings were a median of 22% from 9 measured ones. That missed our marks, but beat predicting no change between like cases."], "members": [{"member": "Mo: a dangling bond on O, backed by two Hf, 1.2 Å into the amorphous HfO₂ from interface 1, monolayer MoS₂ under amorphous HfO₂ (at H192), from the valence edge of monolayer MoS₂", "HSE06": 2.88, "HISS": 2.85, "r²SCAN": 2.66}, {"member": "W: a dangling bond on O, backed by two Hf, 1.2 Å into the amorphous HfO₂ from interface 1, monolayer WS₂ under amorphous HfO₂ (at H192), from the valence edge of monolayer WS₂", "HSE06": 2.88, "HISS": 2.85, "r²SCAN": 2.66}], "agreement": {"margin": 0.05, "all methods": {"on_each_member's_sign": {"agree": 2, "disagree": 0}, "on_each_pair's_order": {"agree": 0, "disagree": 0, "too_close_to_tell": 1}}, "HISS against HSE06": {"on_each_member's_sign": {"agree": 2, "disagree": 0}, "on_each_pair's_order": {"agree": 0, "disagree": 0, "too_close_to_tell": 1}, "mean_difference": -0.03, "mean_absolute_difference_as_percent_of_the_mean_size": 1.0, "mean_absolute_difference_in_changes_between_members_as_percent_of_their_mean_size": null}, "r²SCAN against HSE06": {"on_each_member's_sign": {"agree": 2, "disagree": 0}, "on_each_pair's_order": {"agree": 0, "disagree": 0, "too_close_to_tell": 1}, "mean_difference": -0.22, "mean_absolute_difference_as_percent_of_the_mean_size": 7.6, "mean_absolute_difference_in_changes_between_members_as_percent_of_their_mean_size": null}}}, {"quantity": "the formation energy of charge −1, in eV, from the site with its H, with atoms exchanged with their elements and the Fermi level at the valence edge that each member names", "methods_and_checks": ["Plane-wave PAW DFT, with waves that fade out about a cutoff of 510 eV and end at 561, the one k-point (¼, ¼, ¼) and 0.01 eV of Gaussian smearing. The meta-GGA r²SCAN and the screened hybrid HSE06 each relaxed all the atoms, at a fixed lattice. In this stack r²SCAN has rVV10 and HSE06 has D3(BJ), and the others have no dispersion. In the model that corrects for periodic images, the sheet has its bulk crystal's permittivities over one layer's spacing, and a further 0.6 Å of vacuum, with smoothed edges, parts it from the insulator on each side. That width was fitted to the far atoms' potentials in 58 charged states of such stacks with glasses, and in five with h-BN. Each cell is a periodic stack of 200 to 350 atoms or so, and a charge's images are corrected for in a model of layered dielectrics. Each charge has the lowest form that a search found near that site with the charge kept at the defect. Where a level lies outside the stack's gap, one of its charges is only metastable, and may lie several eV over a form that gives its carrier to the bands. A layer's band edges are calculated apart, in the same functional on a k-mesh, and lined up by the potential at its inner atoms. They are the bulk material's, and lack a thin layer's confinement, though a monolayer's are those of the lone sheet. A crystal's have r²SCAN's shift from spin–orbit coupling, which nothing else has, and a glass's lie in the tails of its bands. Against 10 measured levels of dangling bonds at Si and SiC under SiO₂, HSE06 was 0.58 eV off on average (28% of the gap). That failed our check, as it did no better between like cases than predicting no change. On Si its +1/0 levels were on average 0.31 eV too low (28%), and its 0/−1 levels 0.13 eV too high (12%). On SiC those of a C adatom over a second-layer C, which may not be the measured centre, were 2.01 eV too high (62%). Against 46 measured levels of main-group defects in bulk crystals, placed in the middle of such stacks' channels, HSE06 gave a value for 43, and was 0.13 eV off on average (7% of the gap). That missed our marks, but beat predicting no change between like cases. Against 24 measured levels of transition metals placed likewise, HSE06 was 0.18 eV off on average (13% of the gap). That passed our check. Against 9 measured levels in insulators, which are less surely assigned, HSE06 gave a value for 7, and was 0.54 eV off on average (8% of the insulator's calculated gap), mostly too low. That missed our marks, but beat predicting no change between like cases. Against 36 measured valence offsets at insulators, HSE06 was 0.73 eV off on average (36% of their size), mostly too low. That missed our marks, but beat predicting no change between like cases. HSE06's isotropic hyperfine couplings were a median of 22% from 9 measured ones. That missed our marks, but beat predicting no change between like cases."], "members": [{"member": "Mo: a dangling bond on O, backed by two Hf, 1.2 Å into the amorphous HfO₂ from interface 1, monolayer MoS₂ under amorphous HfO₂ (at H192), from the valence edge of monolayer MoS₂", "HSE06": 3.31, "HISS": 3.46, "r²SCAN": 2.8}, {"member": "W: a dangling bond on O, backed by two Hf, 1.2 Å into the amorphous HfO₂ from interface 1, monolayer WS₂ under amorphous HfO₂ (at H192), from the valence edge of monolayer WS₂", "HSE06": 2.88, "HISS": 3.0, "r²SCAN": 2.44}], "agreement": {"margin": 0.05, "all methods": {"on_each_member's_sign": {"agree": 2, "disagree": 0}, "on_each_pair's_order": {"agree": 1, "disagree": 0}}, "HISS against HSE06": {"on_each_member's_sign": {"agree": 2, "disagree": 0}, "on_each_pair's_order": {"agree": 1, "disagree": 0}, "mean_difference": 0.135, "mean_absolute_difference_as_percent_of_the_mean_size": 4.4, "mean_absolute_difference_in_changes_between_members_as_percent_of_their_mean_size": 7.0}, "r²SCAN against HSE06": {"on_each_member's_sign": {"agree": 2, "disagree": 0}, "on_each_pair's_order": {"agree": 1, "disagree": 0}, "mean_difference": -0.475, "mean_absolute_difference_as_percent_of_the_mean_size": 15.3, "mean_absolute_difference_in_changes_between_members_as_percent_of_their_mean_size": 16.3}}}]}